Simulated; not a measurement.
{"formula": "SrZn2As2", "space_group": "P-3m1", "property": "point defect", "of": {"defect": "interstitial Zn"}, "method": {"name": "HSE06 supercell at one k-point, with the atoms held where r²SCAN left them after a search in PBEsol, and corrected for its size", "program": "VASP 6.6.1, with our DFT code for the band gap and the permittivities, our DFT code for the step to the valence-band top, and pydefect 0.10.1 for the correction", "known_error": "This sort of defect wasn't checked systematically, but donors' levels deeper than 0.1 eV were 0.3 eV from measured ones on average, and anion vacancies' 0.5 eV. Any check of this hybrid's levels against measurement, here or in the notes, used r²SCAN's step from the supercell's highest filled level to the valence-band top. None was repeated with the hybrid's own step, which is used here. That step is calculated in our DFT code, and is taken to be the same in VASP."}, "notes": ["Charges from +2 to −2 were calculated, in a supercell of 50 atoms whose images lie 10.3 Å apart. There, at one mean-value k-point, away from Γ, VASP relaxed nine defect structures with PBEsol, and then, with r²SCAN, the best at each charge that the defect held. A relaxation stops, often at its first step in the second functional, once it is predicted to gain under 4 meV more in the first or 8 meV in the second, and that gain is counted. One that runs out of steps may have up to 50 meV left. The size correction (after Kumagai and Oba) uses a static permittivity of 17 to 20 by axis.", "Each charge's spin was chosen at a k-point that splits degenerate levels, and in PBEsol unless another came close there, so a higher one may be the true one. Only its likeliest places were calculated, so a lower one may have been missed. Only the nearest neighbours are listed, so longer bonds may be left out."], "caution": "The crystal's structure or ground state is in some doubt; see the notes after the results.", "values": {"host_band_gap_eV": 1.14, "stable_charges": [2, 1, 0], "transition_levels": [{"charges": "+2/+1", "above_valence_band_eV": 0.45, "below_conduction_band_eV": 0.7}, {"charges": "+1/0", "above_valence_band_eV": 0.81, "below_conduction_band_eV": 0.33}]}, "structure": {"cell": {"a": 4.214, "c": 7.271}, "sites": [["Sr", "1a", 0, 0, 0], ["Zn", "2d", "1/3", "2/3", 0.3713], ["As", "2d", "1/3", "2/3", 0.7278]], "relaxed_in": "r²SCAN", "starting_structure": "a calculated one from the Materials Project"}, "ground_state": {"method": "r²SCAN", "program": "our DFT code", "energy_above_hull_meV_per_atom": 0, "magnetic_order": "none"}, "notes_on_the_results": {"notes": ["VASP then ran HSE06 on three of the defect's structures and on the perfect cell, with the atoms held. Those are the states that were stable in r²SCAN or might become so, and the hybrid hasn't tested any other charge. The valence-band top is the perfect cell's highest level, moved by HSE06's own step from its k-point to the true top, and the gap of 1.1 eV is HSE06's by our DFT code. The step from the perfect cell's highest filled level to the valence-band top is 0.48 eV, by two HSE06 runs in our DFT code on r²SCAN's structures: the perfect supercell at its one k-point, and the crystal's own cell on a k-mesh. Having only one k-point shifts that level, usually downwards through the exact exchange, and counting the step from it cancels that error.", "As the Fermi level rises through the gap, the defect's charge goes from +2 to +1, then 0. (+2/+1) lies 0.45 eV above the valence-band top and 0.70 eV below the conduction-band bottom. (+1/0) lies 0.81 eV above the valence-band top and 0.33 eV below the conduction-band bottom. No negative state was found to be stable in the gap.", "Counting from the valence-band top, the study from r²SCAN's energies, in the same gap, has (+2/+1) at 0.39 eV; (+1/0) at 0.74 eV.", "At a charge of +2, it has 6 Zn at 2.73 to 2.78 Å, 6 As at 2.86 to 2.95 Å and 2 Sr at 3.67 to 3.70 Å. At a charge of +1, with one unpaired electron and 43% of the atoms' spin on one Zn, it has 6 Zn at 2.72 to 2.74 Å, 6 As at 2.91 to 2.96 Å and 2 Sr at 3.62 Å. At a charge of 0, it has 6 Zn at 2.67 to 2.72 Å, 6 As at 2.96 to 3.00 Å and 2 Sr at 3.57 Å.", "The remaining notes are on the crystal's structure and ground state.", "Learned potentials relaxed some other structures of this formula and put them higher, and DFT didn't calculate them, so one may still be lower.", "At its size, the gap in r²SCAN is typically 20 to 40% too narrow, by our tests, and can be under half the real one."]}, "run_times": {"this_property": ["Our DFT code, r²SCAN single point (5 atoms, 144 k-points): 5 s on 4 vCPUs (Intel Xeon 6975P-C).", "Our DFT code, HSE06 single point with band energies (5 atoms, 196 k-points, bands at 2 k-points): 94 s on 16 vCPUs (AMD EPYC 7R43).", "Our DFT code, r²SCAN single point with band energies (5 atoms, 196 k-points, bands at 4 k-points): 3 s on 4 vCPUs (Intel Xeon 6975P-C).", "Our DFT code, r²SCAN DFPT Γ-point phonons, permittivity and Born charges with their ground state (5 atoms, 375 k-points, further k-points of its own for the field's response): 43 s on 16 vCPUs (AMD EPYC).", "pydefect, finite-size charge corrections, 13 runs: 2 to 5 s each on 4 vCPUs (AMD EPYC), summing to 39 s.", "Our DFT code, HSE06 single point of the perfect supercell for the step to the valence-band top (50 atoms, 1 k-point): 20 s on 16 vCPUs (Intel Xeon).", "Our DFT code, HSE06 single point with band edges for the step to the valence-band top (5 atoms, 196 k-points): 10 s on 16 vCPUs (Intel Xeon).", "Its runs, timed or not, include those on the perfect crystal, and the semilocal search for the defect's structures."]}}